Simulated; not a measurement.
{"formula": "CeNdH2Br4", "space_group": "P-6m2", "property": "refractive index and optical absorption", "method": {"name": "r²SCAN+rVV10 by independent particles, moved to HSE06's gap, without excitons, local fields, phonons or spin–orbit coupling", "program": "our DFT code", "known_error": "We have no test on magnets or with 4f electrons held in the core, and in our tests on 54 other crystals with direct gaps over 1.2 eV, it missed the refractive index measured below the gap by 3% on average."}, "notes": ["Spin–orbit coupling, which is left out, splits a partly filled f shell, and may change the gap and this spectrum markedly.", "The onsets share the error of HSE06's gap. We have no test on such magnets, and in our tests on 44 magnetic insulators of 3d metals HSE06 missed the measured gap by 0.7 eV on average.", "The remaining notes are on the crystal's structure and ground state.", "Nd is calculated as trivalent, with its 4f electrons held in the core, so their moment and levels are left out. Its PAW file is pslibrary's, regenerated with an added f projector that was set by agreement with VASP.", "r²SCAN leaves the 4f electron of trivalent Ce at the Fermi level, which can make an insulator a metal. A partly filled 4f shell has several states in r²SCAN, and a calculation can end in one that is up to 0.1 eV per atom above the lowest.", "r²SCAN+rVV10 can choose the wrong magnetic order, or give one to a crystal that really has none."], "caution": "Some of these results are doubtful; see the notes after them.", "structure": {"cell": {"a": 4.005, "c": 13.987}, "sites": [["Ce", "1a", 0, 0, 0], ["Nd", "1b", 0, 0, 0.5], ["H", "1c", "1/3", "2/3", 0], ["H", "1f", "2/3", "1/3", 0.5], ["Br", "2h", "1/3", "2/3", 0.3615], ["Br", "2i", "2/3", "1/3", 0.1396]], "relaxed_in": "r²SCAN+rVV10", "starting_structure": "a calculated one from the Open Quantum Materials Database"}, "values": {"refractive_index_at_long_wavelengths": 1.89, "electronic_permittivity": 3.57, "refractive_index_at_589_nm": 1.92, "refractive_index_at_589_nm_by_polarisation": {"across c": 1.94, "along c": 1.87}, "birefringence_at_long_wavelengths": 0.071, "birefringence_at_589_nm": 0.079, "abbe_number": 44, "onset_of_direct_absorption_at_1_per_μm_eV": 4.09, "onset_above_band_gap_eV": 0.03, "onset_of_direct_absorption_at_10_per_μm_eV": 6.78, "direct_absorption_at_589_nm_per_μm": 0, "efficiency_of_an_ideal_solar_cell_0.5_μm_thick_by_direct_absorption_percent": 0.0}, "ground_state": {"method": "r²SCAN+rVV10", "program": "our DFT code", "energy_above_hull_meV_per_atom": 0, "magnetic_order_without_the_4f_moments_of_Nd": "antiferromagnetic", "kind_of_order_is_decided_in_this_method": false}, "notes_on_the_results": {"notes": ["Every transition is moved up by 3.14 eV, which makes the least direct gap 4.09 eV, as in HSE06. The band gap in HSE06 is 4.06 eV, and without phonons nothing is absorbed between the two.", "The transition across r²SCAN+rVV10's least direct gap is forbidden or nearly so: its Kane energy 2|p|²/m is under 0.01 eV. No transition at that point up to 3.0 eV higher has a mean Kane energy of 1 eV.", "Some polarisation reaches 1 per μm at 4.09 eV, but from 4.29 to 4.82 eV none does, and only at 4.87 eV do they all. By axis, it is first reached at 4.09 eV across c and 4.82 eV along c. In between, the strongest absorption falls back to 0.00 per μm, at 4.43 eV.", "Up to 11 eV, the mean ε₂, smoothed by 0.1 eV, has peaks of 0.26 at 5.0 eV, 0.66 at 6.9 eV, 5.4 at 8.9 eV and 9.0 at 10.6 eV.", "The shift exceeds the gap that it corrects, so the strength of the absorption near the edge is uncertain. Where that absorption is strong, the index is uncertain too, even at long wavelengths. In a magnet one shift for all transitions is crude, and those within an ion's own shell, which colour many such crystals, are missing. Its magnetic order, with its orbitals, has less symmetry than the given structure, and so adds to any difference between polarisations. Domains, or warmth, would average that part out. Local fields would lower the index and the absorption most for light polarised perpendicular to its layers. In our tests on four layered semiconductors, that index less the one within the layers was 0.2 to 0.6 too high, so a large birefringence may be half the real one, and a small one many times too small or of the wrong sign. The 4f electrons of Nd are held in the core, so every transition from or to them is missing, and the real crystal can absorb light below these onsets. r²SCAN+rVV10 misplaces the f levels of Ce, so the transitions from or to them are unreliable.", "The order of its spins splits polarisations that the given structure makes alike, so the spread of the onsets is unsure, and the birefringence may owe something to that order.", "A weaker band lies below the main absorption, and the onset at 1 per μm may be either's.", "The remaining notes are on the crystal's structure and ground state.", "The magnetic order is undecided, since the states that were compared may fill their orbitals differently.", "Beside the open 4f shell of trivalent Ce, the gap in r²SCAN+rVV10 usually opens at the 4f levels, and one of this size was typically a third of HSE06's in our tests."]}, "run_times": {"this_property": ["Our DFT code, HSE06 single point with band energies (32 atoms, 15 k-points, bands at 7 k-points, spin-polarised): 17 min on 32 vCPUs (Intel Xeon).", "Our DFT code, r²SCAN+rVV10 single point with independent-particle optics, 2 runs (32 atoms, 48 k-points, spin-polarised): 3.6 min (1 k-point for the optics, 115 empty bands) and 63 min (210 empty bands, k·p interpolation between the k-points) on 16 vCPUs (Intel Xeon).", "Together these used 27 vCPU-hours."]}}